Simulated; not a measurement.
{"formula": "SrMgHgF6", "space_group": "P-31c", "property": "spin–orbit splittings at the band edges", "method": {"name": "r²SCAN with spin–orbit coupling", "program": "dft", "known_error": "In our tests on 11 semiconductors with no atom heavier than tellurium, r²SCAN's split-off energies were typically 5% under the measured ones (in Carrier and Wei, arXiv:cond-mat/0403409), while its gaps are usually too narrow, and its spin splittings have had only one test against measurement (Sakano et al., arXiv:1205.3005)."}, "notes": ["The bands, and so the gap, were made self-consistent with spin–orbit coupling, with no atom moved.", "The crystal has an inversion, which with time reversal keeps every level twofold, so no band's spins are split.", "The remaining notes are on the crystal's structure and ground state.", "The gap of a halide in r²SCAN is typically 25 to 35% too narrow, by our tests.", "With spin–orbit coupling a gap in r²SCAN is usually too narrow, so it needn't be nearer the real one than the gap without."], "structure": {"cell": {"a": 5.652, "c": 10.036}, "sites": [["Sr", "2b", 0, 0, 0], ["Mg", "2c", "1/3", "2/3", 0.25], ["Hg", "2d", "2/3", "1/3", 0.25], ["F", "12i", 0.0419, 0.3735, 0.1391]], "relaxed_in": "r²SCAN", "starting_structure": "a calculated one from the Alexandria database"}, "values": {"r²SCAN_gap_without_the_coupling_eV": 3.77, "r²SCAN_gap_with_the_coupling_eV": 3.61, "valence_top_at": "Γ", "conduction_bottom_at": "Γ", "valence_spin_splitting_meV": 0, "valence_spin_splitting_coefficient_α_eV_Å": 0, "conduction_spin_splitting_meV": 0, "conduction_spin_splitting_coefficient_α_eV_Å": 0}, "ground_state": {"method": "r²SCAN", "program": "dft", "energy_above_hull_meV_per_atom": 61, "magnetic_order": "none"}, "notes_on_the_results": {"notes": ["Without the coupling, neither edge is a threefold level that lies clear of the other bands, so no split-off energy is given."]}, "run_times": {"this_property": ["r²SCAN+SOC single point with band energies (18 atoms, 48 k-points, with a search for the band edges over many further k-points): 22 s on 16 vCPUs (Intel Xeon)."]}}